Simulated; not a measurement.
{"material": "Ni(111) on Bi₂O₃(010) (bismite structure)", "family": "metal films on oxides and halides", "design": {"metal": "Ni(111)", "substrate": "Bi2O3(010)"}, "interface": "Ni(111) on Bi₂O₃(010) (bismite structure)", "metal_structure": "fcc", "model": "A clean film on a clean face, at 0 K. It is strained to a common cell with at least six of its atoms to a layer, and never to a smaller one or a multiple of that, even where the two lattices match, so it usually meets the face at many different sites. The work of adhesion is the work to part them, or twice the metal's surface energy if that is less. The contact angle follows from it by the Young–Dupré equation.", "method": "r²SCAN+rVV10 with PAW at 450 eV, in the DFT code. The learned potential PET-MAD searched for the face's reconstruction and the film's placing, and DFT relaxed the lowest that it found, with the ceramic's lower half held and the film's outer layers rigid. There is no dipole correction. Each material's crystal and surface energy, and an insulator's band edges, were calculated once beforehand, and aren't among this design's timed runs.", "check_against_measurements": {"summary": "The work of adhesion was compared with published wetting, mostly read at second hand (Harding 1970, Ogino 1973, Li 1992, Gladkikh 2015, and others). Nearly all is of liquid drops, whose works were divided by 0.78, the median ratio of the liquids' measured tensions to the calculated surface energies. On 46 pairs, changes were 0.73 J/m² off, against 0.84 for predicting none, but changes of substrate alone were no better than predicting none, and Fe, Co and Ni on silica came out about 1 J/m² too low. So the least change is supported only for a change of metal. A single contact angle, fitted to all pairs, does better, at 0.60. Pairs that reacted in the laboratory were left out, though some are allowed here, such as Ti on MgO. The angle was not scored, and the height and the barrier are unchecked. Three pairs that were found later, on Y₂O₃ and BaTiO₃, were missed by 0.4 to 0.6 J/m², and leave those figures nearly as they are. Only 16 of the listed crystals were compared, so the rest are unchecked, as are films of Sb, Bi and compounds.", "properties": {"work of adhesion": {"bar": "missed, with an error in a change of 0.73 J/m² where at most 0.45 was allowed, and 73% of signs right where 80% were needed", "least_change_taken_as_resolved": "0.8 J/m²"}}, "failed": {"a work of adhesion's change between two substrates": "an error in a change of 0.68 J/m², against a bar of 0.45 and 0.60 for predicting no change"}}, "warnings": ["The pair was screened for reactions by a potential with no spin, which can miss this metal's.", "There is no spin–orbit coupling, which weakens the bonds of metallic bismuth, and lowers the conduction edge of a compound of lead or bismuth."], "caution": "Some of these results are doubtful; see the notes after them.", "work_of_adhesion_J_per_m2": 1.13, "work_to_part_J_per_m2": 1.13, "work_to_part_before_sides_relax_J_per_m2": 2.85, "work_to_part_by_PET_MAD_J_per_m2": 1.0, "given_back_as_sides_relax_J_per_m2": {"film": 0.09, "ceramic": 1.62}, "contact_angle_degrees": 123, "metal_surface_energy_J_per_m2": 2.47, "ceramic_surface_energy_mean_of_both_faces_J_per_m2": 0.48, "first_layer_above_highest_ceramic_atom_angstrom": 1.26, "first_layer_to_nearest_ceramic_atom": {"Ni–O": {"least_angstrom": 1.86, "mean_angstrom": 2.84, "film_atoms": 15, "film_atoms_near_the_least": 6, "near_means_within_angstrom": 0.35}, "Ni–Bi": {"least_angstrom": 2.47, "mean_angstrom": 3.13, "film_atoms": 15, "film_atoms_near_the_least": 5, "near_means_within_angstrom": 0.35}}, "in_the_top_angstrom_of_a_cell_of_the_bare_face": "1 O and 1 Bi", "area_angstrom2": 80.5, "film_principal_strains": [0.0537, -0.0212], "angle_as_laid_between_film_shortest_in_plane_bond_and_face_shortest_repeat_degrees": 10.3, "k_mesh": [4, 3, 1], "electron_barrier_with_HSE06_edges_eV": 1.08, "ceramic_HSE06_gap_on_its_mesh_eV": 3.32, "barrier_range_over_the_middle_atoms_eV": 0.4, "barrier_definition": "The bulk's HSE06 conduction edge, lined up on the electrostatic potential at the slab's middle atoms, less the slab's r²SCAN+rVV10 Fermi level. The range is the span of those atoms' line-ups. That span is between single sites of a thin, relaxed slab, and isn't the mean's error. In 173 test designs the innermost atoms alone moved the mean by at most about 0.25 eV.", "bulk_HSE06_and_r2SCAN_edges_seconds_on_16_CPUs": 382, "crystals": ["Bi₂O₃ is indexed in P21/c, with a = 5.855 Å, b = 8.078 Å, c = 7.450 Å, β = 112.7°, as DFT relaxed it. It started from the Crystallography Open Database's entry 1526458, which PET-MAD relaxed first."], "structure_relaxed_by_PET_MAD": {"cell_angstrom": [[-7.45, 0.0, 0.0], [-2.931, -10.803, 0.0], [0.0, 0.0, 34.212]], "elements": ["O", "O", "Bi", "Bi", "O", "O", "Bi", "Bi", "O", "O", "O", "O", "Bi", "Bi", "O", "O", "Bi", "Bi", "O", "O", "O", "O", "Bi", "Bi", "O", "O", "Bi", "Bi", "O", "O", "O", "O", "Bi", "Bi", "O", "O", "Bi", "Bi", "O", "O", "O", "O", "Bi", "Bi", "O", "O", "Bi", "Bi", "O", "O", "O", "O", "Bi", "Bi", "O", "O", "Bi", "Bi", "O", "O", "O", "O", "Bi", "Bi", "O", "O", "Bi", "Bi", "O", "O", "O", "O", "Bi", "Bi", "O", "O", "Bi", "Bi", "O", "O", "Ni", "Ni", "Ni", "Ni", "Ni", "Ni", "Ni", "Ni", "Ni", "Ni", "Ni", "Ni", "Ni", "Ni", "Ni", "Ni", "Ni", "Ni", "Ni", "Ni", "Ni", "Ni", "Ni", "Ni", "Ni", "Ni", "Ni", "Ni", "Ni", "Ni", "Ni", "Ni", "Ni", "Ni", "Ni", "Ni", "Ni", "Ni", "Ni", "Ni", "Ni", "Ni", "Ni", "Ni", "Ni", "Ni", "Ni", "Ni", "Ni", "Ni", "Ni", "Ni", "Ni", "Ni", "Ni", "Ni", "Ni", "Ni", "Ni", "Ni"], "positions_angstrom": [[-0.952, -1.35, 5.5], [-6.143, -6.751, 5.5], [-2.568, -0.028, 5.571], [-7.759, -5.429, 5.571], [-6.699, -3.904, 6.56], [-4.439, -9.305, 6.56], [-4.482, -2.929, 6.684], [-9.673, -8.331, 6.684], [-2.055, -4.035, 6.834], [-7.246, -9.437, 6.834], [-3.136, -1.137, 7.316], [-8.327, -6.538, 7.316], [-8.014, -2.336, 7.325], [-5.754, -7.738, 7.325], [-5.839, -1.447, 7.411], [-3.58, -6.848, 7.411], [-2.478, -5.247, 8.508], [-7.669, -10.649, 8.508], [-4.305, -3.868, 8.543], [-9.496, -9.269, 8.543], [-7.99, -3.952, 9.518], [-5.731, -9.353, 9.518], [-6.274, -5.293, 9.622], [-4.014, -10.694, 9.622], [-2.2, -1.435, 10.712], [-7.391, -6.836, 10.712], [-4.384, -2.463, 10.757], [-9.574, -7.865, 10.757], [-6.852, -1.268, 10.879], [-4.593, -6.67, 10.879], [-5.786, -4.162, 11.366], [-3.527, -9.563, 11.366], [-0.855, -2.944, 11.454], [-6.046, -8.346, 11.454], [-3.024, -3.975, 11.466], [-8.215, -9.376, 11.466], [-6.388, -0.121, 12.61], [-4.128, -5.523, 12.61], [-4.65, -1.495, 12.72], [-2.39, -6.896, 12.72], [-1.009, -1.503, 13.636], [-6.193, -6.906, 13.636], [-2.702, -0.118, 13.693], [-7.888, -5.522, 13.695], [-6.76, -3.99, 14.837], [-4.503, -9.384, 14.818], [-4.625, -2.875, 14.853], [-2.369, -8.252, 14.847], [-2.166, -4.098, 14.991], [-7.363, -9.512, 14.992], [-3.231, -1.172, 15.493], [-8.407, -6.576, 15.48], [-8.104, -2.479, 15.54], [-5.846, -7.885, 15.541], [-6.033, -1.378, 15.479], [-3.777, -6.763, 15.491], [-2.61, -5.232, 16.727], [-7.778, -10.68, 16.703], [-4.333, -3.639, 16.955], [-9.541, -9.038, 16.946], [-8.143, -4.154, 17.754], [-5.893, -9.623, 17.745], [-6.376, -5.458, 17.693], [-4.103, -10.912, 17.766], [-2.267, -1.705, 18.777], [-7.452, -7.13, 18.597], [-4.31, -2.594, 18.944], [-9.523, -7.933, 18.81], [-7.058, -1.421, 19.058], [-4.801, -6.852, 18.935], [-5.97, -4.296, 19.464], [-3.694, -9.64, 19.436], [-8.304, -3.167, 19.736], [-6.1, -8.569, 19.669], [-3.128, -4.274, 19.458], [-8.328, -9.528, 19.524], [-6.757, 0.025, 20.725], [-4.513, -5.535, 20.652], [-3.892, -2.502, 21.577], [-1.075, -6.889, 21.598], [-12.942, -14.054, 22.659], [-8.044, -14.081, 22.726], [-13.978, -16.24, 22.953], [-10.511, -14.081, 22.74], [-9.066, -16.238, 22.804], [-7.693, -18.403, 22.768], [-11.546, -16.223, 22.684], [-10.125, -18.425, 22.632], [-8.764, -20.545, 22.768], [-12.682, -18.438, 22.715], [-11.222, -20.572, 22.843], [-6.915, -11.858, 22.699], [-13.788, -20.529, 22.82], [-9.399, -11.991, 22.908], [-11.854, -11.891, 22.803], [-13.156, -12.665, 24.744], [-8.173, -12.67, 24.788], [-6.805, -14.802, 24.779], [-10.696, -12.686, 24.771], [-9.284, -14.81, 24.72], [-7.883, -16.991, 24.78], [-11.792, -14.838, 24.67], [-10.354, -16.986, 24.746], [-8.989, -19.134, 24.714], [-12.805, -17.01, 24.794], [-11.444, -19.146, 24.754], [-10.027, -21.331, 24.738], [-13.928, -19.123, 24.742], [-12.537, -21.301, 24.779], [-15.018, -21.296, 24.762], [-5.9, -11.247, 26.71], [-8.384, -11.247, 26.71], [-6.983, -13.408, 26.71], [-10.867, -11.247, 26.71], [-9.467, -13.408, 26.71], [-8.066, -15.568, 26.71], [-11.95, -13.408, 26.71], [-10.55, -15.568, 26.71], [-9.149, -17.729, 26.71], [-13.033, -15.568, 26.71], [-11.633, -17.729, 26.71], [-10.232, -19.89, 26.71], [-14.116, -17.729, 26.71], [-12.716, -19.89, 26.71], [-15.199, -19.89, 26.71], [-13.139, -14.128, 28.712], [-8.172, -14.128, 28.712], [-14.222, -16.288, 28.712], [-10.656, -14.128, 28.712], [-9.255, -16.288, 28.712], [-7.855, -18.449, 28.712], [-11.738, -16.288, 28.712], [-10.338, -18.449, 28.712], [-8.938, -20.61, 28.712], [-12.822, -18.449, 28.712], [-11.421, -20.61, 28.712], [-7.089, -11.967, 28.712], [-13.904, -20.61, 28.712], [-9.573, -11.967, 28.712], [-12.056, -11.967, 28.712]]}, "structure_relaxed_by_DFT": {"cell_angstrom": [[-7.45, 0.0, 0.0], [-2.931, -10.803, 0.0], [0.0, 0.0, 34.212]], "elements": ["O", "O", "Bi", "Bi", "O", "O", "Bi", "Bi", "O", "O", "O", "O", "Bi", "Bi", "O", "O", "Bi", "Bi", "O", "O", "O", "O", "Bi", "Bi", "O", "O", "Bi", "Bi", "O", "O", "O", "O", "Bi", "Bi", "O", "O", "Bi", "Bi", "O", "O", "O", "O", "Bi", "Bi", "O", "O", "Bi", "Bi", "O", "O", "O", "O", "Bi", "Bi", "O", "O", "Bi", "Bi", "O", "O", "O", "O", "Bi", "Bi", "O", "O", "Bi", "Bi", "O", "O", "O", "O", "Bi", "Bi", "O", "O", "Bi", "Bi", "O", "O", "Ni", "Ni", "Ni", "Ni", "Ni", "Ni", "Ni", "Ni", "Ni", "Ni", "Ni", "Ni", "Ni", "Ni", "Ni", "Ni", "Ni", "Ni", "Ni", "Ni", "Ni", "Ni", "Ni", "Ni", "Ni", "Ni", "Ni", "Ni", "Ni", "Ni", "Ni", "Ni", "Ni", "Ni", "Ni", "Ni", "Ni", "Ni", "Ni", "Ni", "Ni", "Ni", "Ni", "Ni", "Ni", "Ni", "Ni", "Ni", "Ni", "Ni", "Ni", "Ni", "Ni", "Ni", "Ni", "Ni", "Ni", "Ni", "Ni", "Ni"], "positions_angstrom": [[-0.952, -1.35, 5.5], [-6.143, -6.751, 5.5], [-2.568, -0.028, 5.571], [-7.759, -5.429, 5.571], [-6.699, -3.904, 6.56], [-4.439, -9.305, 6.56], [-4.482, -2.929, 6.684], [-9.673, -8.331, 6.684], [-2.055, -4.035, 6.834], [-7.246, -9.437, 6.834], [-3.136, -1.137, 7.316], [-8.327, -6.538, 7.316], [-8.014, -2.336, 7.325], [-5.754, -7.738, 7.325], [-5.839, -1.447, 7.411], [-3.58, -6.848, 7.411], [-2.478, -5.247, 8.508], [-7.669, -10.649, 8.508], [-4.305, -3.868, 8.543], [-9.496, -9.269, 8.543], [-7.99, -3.952, 9.518], [-5.731, -9.353, 9.518], [-6.274, -5.293, 9.622], [-4.014, -10.694, 9.622], [-2.2, -1.435, 10.712], [-7.391, -6.836, 10.712], [-4.384, -2.463, 10.757], [-9.574, -7.865, 10.757], [-6.852, -1.268, 10.879], [-4.593, -6.67, 10.879], [-5.786, -4.162, 11.366], [-3.527, -9.563, 11.366], [-0.855, -2.944, 11.454], [-6.046, -8.346, 11.454], [-3.024, -3.975, 11.466], [-8.215, -9.376, 11.466], [-6.388, -0.121, 12.61], [-4.128, -5.523, 12.61], [-4.65, -1.495, 12.72], [-2.39, -6.896, 12.72], [-0.994, -1.526, 13.6], [-6.166, -6.926, 13.595], [-2.681, -0.119, 13.69], [-7.864, -5.526, 13.681], [-6.744, -4.008, 14.831], [-4.498, -9.402, 14.821], [-4.597, -2.879, 14.844], [-2.341, -8.237, 14.848], [-2.132, -4.127, 14.955], [-7.338, -9.542, 14.949], [-3.193, -1.187, 15.468], [-8.349, -6.608, 15.427], [-8.102, -2.504, 15.525], [-5.845, -7.9, 15.529], [-6.004, -1.388, 15.454], [-3.752, -6.757, 15.467], [-2.627, -5.197, 16.74], [-7.774, -10.672, 16.691], [-4.274, -3.65, 16.899], [-9.468, -8.999, 16.922], [-8.103, -4.107, 17.646], [-5.864, -9.591, 17.64], [-6.326, -5.398, 17.602], [-4.059, -10.872, 17.683], [-2.227, -1.627, 18.748], [-7.399, -7.083, 18.506], [-4.25, -2.526, 19.008], [-9.432, -7.891, 18.822], [-7.022, -1.4, 18.922], [-4.764, -6.826, 18.809], [-5.917, -4.286, 19.393], [-3.679, -9.62, 19.353], [-8.256, -3.14, 19.642], [-6.039, -8.539, 19.563], [-3.041, -4.24, 19.322], [-8.268, -9.525, 19.438], [-6.741, 0.028, 20.654], [-4.42, -5.532, 20.545], [-3.916, -2.528, 21.383], [-1.084, -6.922, 21.454], [-12.968, -14.085, 22.594], [-8.071, -14.078, 22.656], [-14.025, -16.265, 22.888], [-10.538, -14.105, 22.734], [-9.059, -16.237, 22.752], [-7.705, -18.424, 22.73], [-11.576, -16.249, 22.612], [-10.158, -18.423, 22.612], [-8.783, -20.561, 22.745], [-12.691, -18.443, 22.654], [-11.233, -20.608, 22.792], [-6.922, -11.891, 22.627], [-13.784, -20.543, 22.777], [-9.432, -11.993, 22.833], [-11.868, -11.903, 22.736], [-13.165, -12.667, 24.693], [-8.175, -12.668, 24.728], [-6.817, -14.797, 24.718], [-10.696, -12.677, 24.726], [-9.287, -14.818, 24.686], [-7.89, -16.995, 24.742], [-11.794, -14.833, 24.65], [-10.362, -16.988, 24.694], [-8.983, -19.134, 24.691], [-12.808, -17.01, 24.739], [-11.453, -19.143, 24.703], [-10.027, -21.324, 24.698], [-13.935, -19.13, 24.706], [-12.528, -21.3, 24.739], [-15.01, -21.311, 24.715], [-5.883, -11.236, 26.689], [-8.367, -11.236, 26.689], [-6.966, -13.397, 26.689], [-10.85, -11.236, 26.689], [-9.45, -13.397, 26.689], [-8.049, -15.557, 26.689], [-11.933, -13.397, 26.689], [-10.533, -15.557, 26.689], [-9.132, -17.718, 26.689], [-13.016, -15.557, 26.689], [-11.616, -17.718, 26.689], [-10.215, -19.879, 26.689], [-14.099, -17.718, 26.689], [-12.698, -19.879, 26.689], [-15.182, -19.879, 26.689], [-13.122, -14.117, 28.69], [-8.155, -14.117, 28.69], [-14.205, -16.278, 28.69], [-10.638, -14.117, 28.69], [-9.238, -16.278, 28.69], [-7.838, -18.438, 28.69], [-11.721, -16.278, 28.69], [-10.321, -18.438, 28.69], [-8.92, -20.599, 28.69], [-12.804, -18.438, 28.69], [-11.404, -20.599, 28.69], [-7.072, -11.956, 28.69], [-13.887, -20.599, 28.69], [-9.556, -11.956, 28.69], [-12.039, -11.956, 28.69]]}, "notes_on_the_results": {"warnings": ["This interface has reacted: the film has pulled 1 O out of place, breaking each one's shortest bond to the ceramic. So these works are not those of an intact interface.", "The ceramic's top, from which the height is taken, is at its highest O, and 0.69 Å above the bare face's. Of the atoms in its outer 1 Å, 2 of 2 O have risen by 0.62 to 0.69 Å and 1 of 2 Bi has sunk by 0.15 Å. The rest have kept their heights within 0.1 Å.", "Relaxed from where they part, the two sides would give 1.39 J/m². The work to part is less, since a side lies lower when it's relaxed as it was first made.", "The ceramic itself would cleave for less than the work of adhesion, at 0.96 J/m²."]}, "run_times": ["search of a film's placings with PET-MAD (140 atoms): 196 s on 16 vCPUs (AMD EPYC).", "r²SCAN+rVV10 relaxation of a slab (140 atoms): 736 s on 60 vCPUs (Intel Xeon).", "r²SCAN+rVV10 relaxation of a slab, 5 runs (60 to 80 atoms): 172 to 2,036 s each on 16 vCPUs (AMD EPYC, Intel Xeon).", "r²SCAN+rVV10 levels of a slab (140 atoms): 278 s on 60 vCPUs (Intel Xeon)."]}